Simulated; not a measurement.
{"formula": "Sc2Pd4GeSi", "space_group": "Amm2", "property": "optical response and colour of a metal", "method": {"name": "r²SCAN", "program": "dft", "known_error": "In our tests on 21 metals, its reflectance near 633 nm missed the measured one by 4 percentage points in the median, but by 19 to 28 in copper, TiN and AuAl₂, and in an earlier test by 38 in VN."}, "notes": ["The spectrum is that of independent particles, without local fields or spin–orbit coupling. The free electrons' damping isn't calculated, but taken as 0.1 eV. The transitions between bands are smeared by 0.1 eV, and their lifetimes, which would smooth peaks and dips, are left out.", "A reflectance is a flat surface's at normal incidence, and the colour is that of its mirror reflection in daylight. They and ε are means over polarisations. The film is free-standing and has that mean ε, and the sunlight is AM1.5G. The sphere is far smaller than the wavelength, and a value for a range is a mean over photon energy.", "The lowest plasmon is taken as the first energy at which ε₁ rises through zero with an ε₂ under 2, or under 5 if that zero is sharp. The strongest peak of energy loss can lie far higher. Over 8 eV ε₁ often grazes zero, so the plasmon can be many eV wide, and another zero could have counted. Its energy hasn't been tested against measurement."], "values": {"unscreened_plasma_energy_of_free_electrons_eV": 3.8, "least_unscreened_plasma_energy_over_polarisations_eV": 2.76, "polarisation_of_plasmon_and_onset": "along b", "lowest_plasmon_eV": 14.93, "interband_onset_eV": null, "reflectance_percent": {"450 nm": 48, "550 nm": 50, "633 nm": 49, "650 nm": 49}, "permittivity_at_633_nm": {"ε1": 3.0, "ε2": 18}, "interband_ε2": {"0.5 eV": 26, "0.75 eV": 39, "1 eV": 27, "1.25 eV": 23, "1.5 eV": 24, "2 eV": 18, "3 eV": 13, "5 eV": 7.7}, "colour_CIELAB": {"L*": 76, "a*": 0, "b*": 2, "C*": 2}, "sunlight_absorbed_by_an_opaque_piece_percent": 46, "daylight_through_a_10_nm_film_percent": 26, "width_of_hyperbolic_range_eV": 0.0, "absorption_of_a_small_sphere_in_water_um2_per_um3": {"400 to 700 nm": 16, "700 to 1350 nm": 5.7}, "mean_interband_ε2_from_800_to_2500_nm": 28}, "structure": {"cell": {"a": 7.128, "b": 3.652, "c": 9.977}, "sites": [["Sc", "2a", 0, 0, 0], ["Sc", "2b", 0.5, 0, 0.0906], ["Pd", "4c", 0.2032, 0, 0.6809], ["Pd", "4c", 0.3073, 0, 0.405], ["Ge", "2a", 0, 0, 0.2818], ["Si", "2b", 0.5, 0, 0.8088]], "relaxed_in": "r²SCAN", "starting_structure": "a calculated one from the Open Quantum Materials Database"}, "ground_state": {"method": "r²SCAN", "program": "dft", "energy_above_hull_meV_per_atom": 39, "magnetic_order": "none"}, "notes_on_the_results": {"notes": ["The free electrons' plasma energy is 3.80 eV (3.0 along a, 5.2 along b and 2.8 along c). The plasmon is given for light polarised along b, where the crystal conducts best. That polarisation's ε₁ first rises through zero at 1.24 eV, but with an ε₂ of 18 that is too damped to count as a plasmon. The lowest zero that is sharp, or has little loss, is the plasmon at 14.93 eV.", "Up to 8 eV, the mean ε₂ of the transitions between bands has a local peak of 39 at 0.8 eV. For light polarised along b, the ε₂ of the transitions between bands is already over 1 at 0.3 eV, the lowest energy that is looked at, so no onset is given. A clear window, in which it stays under 1 just above the plasmon, is looked for only where the plasmon lies under 5 eV.", "At 633 nm, depending on the polarisation, it reflects 48% along a, 45% along b and 55% along c, a contrast of 10 points.", "The absorption of a small sphere of it in water has no strong, clear peak between 0.5 and 5 eV, but rises to 59 μm² per μm³ by 5 eV. The sphere's plasmon needs ε₁ near −3.5 and a small ε₂.", "From 0.43 eV to 1.24 eV, ε₁ is negative for one polarisation and positive for another, and that is the widest of several such stretches. But to count as hyperbolic it has to be larger in size than ε₂ in both, and no such range is 0.05 eV wide. Within that stretch it comes nearest at 0.60 eV, where ε is 25 + 40i along a, −44 + 33i along b and 13 + 39i along c."]}, "run_times": {"this_property": ["r²SCAN single point with independent-particle optics (8 atoms, 432 k-points, 216-point k-mesh for the optics, 128 bands, k·p interpolation between the k-points): 2.2 min on 4 vCPUs (AMD EPYC)."]}}